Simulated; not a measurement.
{"series": "On chlorides, heavier halides and chlorinated surfaces, a metal atom takes 2 NMe₂ in exchange for the surface's halide", "what_changes": "the surface", "about": "These values are gathered from the members' own records, and the series may have further members that aren't given here. A pair of members is compared in the methods that have both. The methods disagree on it if two put it in opposite orders, each by more than any stated margin, and it's otherwise too close to tell if one is within that margin. Signs are counted likewise. A percentage is null where the mean size is within the margin. Agreement between methods doesn't show that they're right.", "quantities": [{"quantity": "the energy to take up the last ligand from its acid, in eV", "methods_and_checks": ["A model of a step in thermal atomic layer etching. Materials and reagents are varied systematically, so this pair needn't be a known or workable etch. Each value is the energy of its equation's right side less the left, so a large positive one is a very unfavourable step. What isn't in square brackets is a gas. Each gas is the one written molecule, though some would condense or form dimers, as those of Al and Ga do strongly. Plane-wave PAW DFT, with no zero-point terms. Learned potentials proposed the structures, r²SCAN+rVV10 converged them, and any other method is a single point on those. RPBE has no dispersion term, so can put a state that dispersion binds, as it does a large adsorbed molecule, far too high. This sort missed our check against the temperatures at which chlorosilanes and TiCl₄ begin to etch fluoride powders, which tests only an order. Over 17 cases, the energy of an atom's whole removal from one flat face in r²SCAN+rVV10 put 28 of 38 like pairs (74%) in the measured order, where the mark was 75% and chance gives 50%. Those cases rest on seven slabs, and no other ligand or sort of surface was tested. With two or more ligands on the atom, one search alone can miss a far lower form. "], "members": [{"member": "CoCl₂(10-14)", "note": "[Co with 1 NMe₂] + HNMe₂ → [Co with 2 NMe₂] + HCl. NMe₂ is dimethylamide. HSE06-D3(BJ), RPBE and rev-vdW-DF2 are less sure here.", "r²SCAN+rVV10": 0.84, "HSE06-D3(BJ)": 0.97, "rev-vdW-DF2": 0.65, "RPBE": 1.2}, {"member": "CoCl₂(10-14) with one added CoCl₂ unit", "note": "[Co with 1 NMe₂] + HNMe₂ → [Co with 2 NMe₂] + HCl. It starts from a rebuilt surface, 0.15 eV below the prepared one in r²SCAN+rVV10, in which the Co atom has moved 2.9 Å and has 4 Cl as neighbours. With 1 NMe₂, the Co atom has moved 3.6 Å from its place in the rebuilt surface. With 2 NMe₂, the Co atom has moved 3.5 Å from its place in the rebuilt surface. NMe₂ is dimethylamide. HSE06-D3(BJ) and rev-vdW-DF2 are less sure here.", "r²SCAN+rVV10": 0.51, "HSE06-D3(BJ)": 0.6, "rev-vdW-DF2": 0.2, "RPBE": 0.71}, {"member": "CuCl₂(001)", "note": "[Cu with 1 NMe₂] + HNMe₂ → [Cu with 2 NMe₂] + HCl. In r²SCAN+rVV10 another spin of the surface lies within 0.3 eV, which the other methods didn't calculate and may prefer. In the surface with 2 NMe₂ on its Cu atom and 2 Cl fewer, the gap has all but closed in r²SCAN+rVV10, and the methods can differ much over that. NMe₂ is dimethylamide. By a learned potential, the surface with 2 NMe₂ on its Cu atom and 2 Cl fewer is metastable by about 0.6 eV. HSE06-D3(BJ), RPBE and rev-vdW-DF2 are less sure here. Its own record lists a doubt.", "r²SCAN+rVV10": 1.01, "HSE06-D3(BJ)": 1.17, "rev-vdW-DF2": 0.67, "RPBE": 1.23}, {"member": "GaN(0001), with three Cl for every four top Ga atoms", "note": "[Ga with 1 NMe₂] + HNMe₂ → [Ga with 2 NMe₂] + HCl. With 1 NMe₂, 1 of the surface's own Cl has gone to a new site, and that state's energy includes this, on which the methods can differ much. With 2 NMe₂, the Ga atom has moved 4.2 Å from its site, and is already partly removed, with no bond left to the N of the crystal. NMe₂ is dimethylamide. By a learned potential, the surface with 2 NMe₂ on its Ga atom and 2 Cl fewer is metastable by about 2.3 eV. Its own record lists a doubt.", "r²SCAN+rVV10": 2.16, "HSE06-D3(BJ)": 2.29, "rev-vdW-DF2": 2.15, "RPBE": 2.27, "ωB97M-V": 2.17}, {"member": "LaCl₃(10-10)", "note": "[La with 1 NMe₂] + HNMe₂ → [La with 2 NMe₂] + HCl. NMe₂ is dimethylamide.", "r²SCAN+rVV10": 1.54, "HSE06-D3(BJ)": 1.58, "rev-vdW-DF2": 1.46, "RPBE": 1.87, "ωB97M-V": 1.55}, {"member": "MgCl₂(10-14)", "note": "[Mg with 1 NMe₂] + HNMe₂ → [Mg with 2 NMe₂] + HCl. NMe₂ is dimethylamide.", "r²SCAN+rVV10": 1.33, "HSE06-D3(BJ)": 1.31, "rev-vdW-DF2": 1.21, "RPBE": 1.6, "ωB97M-V": 1.26}, {"member": "MnCl₂(10-14)", "note": "[Mn with 1 NMe₂] + HNMe₂ → [Mn with 2 NMe₂] + HCl. NMe₂ is dimethylamide.", "r²SCAN+rVV10": 1.19, "HSE06-D3(BJ)": 1.24, "rev-vdW-DF2": 1.07, "RPBE": 1.49, "ωB97M-V": 1.19}, {"member": "NiCl₂(10-14)", "note": "[Ni with 1 NMe₂] + HNMe₂ → [Ni with 2 NMe₂] + HCl. NMe₂ is dimethylamide. HSE06-D3(BJ), RPBE and rev-vdW-DF2 are less sure here. Its own record lists a doubt.", "r²SCAN+rVV10": 0.9, "HSE06-D3(BJ)": 0.99, "rev-vdW-DF2": 0.64, "RPBE": 1.27}, {"member": "NiCl₂(10-14) with one added NiCl₂ unit", "note": "[Ni with 1 NMe₂] + HNMe₂ → [Ni with 2 NMe₂] + HCl. It starts from a rebuilt surface, 0.07 eV below the prepared one in r²SCAN+rVV10, in which the Ni atom has moved 2.9 Å and has 4 Cl as neighbours. With 1 NMe₂, the Ni atom has moved 3.4 Å from its place in the rebuilt surface. With 2 NMe₂, the Ni atom has moved 3.4 Å from its place in the rebuilt surface. NMe₂ is dimethylamide. RPBE and rev-vdW-DF2 are less sure here. Its own record lists a doubt.", "r²SCAN+rVV10": 0.57, "HSE06-D3(BJ)": 0.61, "RPBE": 0.9}, {"member": "chlorinated monoclinic HfO₂(-111), with 9.2 Cl per nm²", "note": "[Hf with 1 NMe₂] + HNMe₂ → [Hf with 2 NMe₂] + HCl. It starts from a rebuilt surface, 0.76 eV below the prepared one in r²SCAN+rVV10, in which the Hf atom has already come out onto the surface, 3.2 Å from its site, and has 5 Cl and 1 O as neighbours. Some O and Cl have also changed sites. NMe₂ is dimethylamide. Its own record lists a doubt.", "r²SCAN+rVV10": 0.92, "HSE06-D3(BJ)": 0.95, "rev-vdW-DF2": 0.87, "RPBE": 1.28, "ωB97M-V": 0.91}, {"member": "α-PdCl₂(110)", "note": "[Pd with 1 NMe₂] + HNMe₂ → [Pd with 2 NMe₂] + HCl. NMe₂ is dimethylamide.", "r²SCAN+rVV10": 0.24, "HSE06-D3(BJ)": 0.32, "rev-vdW-DF2": 0.14, "RPBE": 0.12}, {"member": "δ-ZnCl₂(100)", "note": "[Zn with 1 NMe₂] + HNMe₂ → [Zn with 2 NMe₂] + HCl. NMe₂ is dimethylamide.", "r²SCAN+rVV10": 0.83, "HSE06-D3(BJ)": 0.93, "rev-vdW-DF2": 0.8, "RPBE": 1.49, "ωB97M-V": 0.8}]}, {"quantity": "the energy for the atom to leave with its ligands, in eV", "methods_and_checks": ["A model of a step in thermal atomic layer etching. Materials and reagents are varied systematically, so this pair needn't be a known or workable etch. Each value is the energy of its equation's right side less the left, so a large positive one is a very unfavourable step. What isn't in square brackets is a gas. Each gas is the one written molecule, though some would condense or form dimers, as those of Al and Ga do strongly. Plane-wave PAW DFT, with no zero-point terms. Learned potentials proposed the structures, r²SCAN+rVV10 converged them, and any other method is a single point on those. RPBE has no dispersion term, so can put a state that dispersion binds, as it does a large adsorbed molecule, far too high. This sort missed our check against the temperatures at which chlorosilanes and TiCl₄ begin to etch fluoride powders, which tests only an order. Over 17 cases, the energy of an atom's whole removal from one flat face in r²SCAN+rVV10 put 28 of 38 like pairs (74%) in the measured order, where the mark was 75% and chance gives 50%. Those cases rest on seven slabs, and no other ligand or sort of surface was tested. With two or more ligands on the atom, one search alone can miss a far lower form. "], "members": [{"member": "CoCl₂(10-14)", "note": "[Co with 2 NMe₂] → [vacancy] + Co(NMe₂)₂. HSE06-D3(BJ), RPBE and rev-vdW-DF2 are less sure here.", "r²SCAN+rVV10": 3.42, "HSE06-D3(BJ)": 3.67, "rev-vdW-DF2": 2.61, "RPBE": 0.69}, {"member": "CoCl₂(10-14) with one added CoCl₂ unit", "note": "[Co with 2 NMe₂] → [vacancy] + Co(NMe₂)₂. It starts from a rebuilt surface, 0.15 eV below the prepared one in r²SCAN+rVV10, in which the Co atom has moved 2.9 Å and has 4 Cl as neighbours. With 2 NMe₂, the Co atom has moved 3.5 Å from its place in the rebuilt surface. HSE06-D3(BJ) and rev-vdW-DF2 are less sure here.", "r²SCAN+rVV10": 2.75, "HSE06-D3(BJ)": 2.7, "rev-vdW-DF2": 2.68, "RPBE": 0.96}, {"member": "CuCl₂(001)", "note": "[Cu with 2 NMe₂] → [vacancy] + Cu(NMe₂)₂. In r²SCAN+rVV10 another spin of the surface lies within 0.3 eV, which the other methods didn't calculate and may prefer. In the surface with 2 NMe₂ on its Cu atom and 2 Cl fewer, the gap has all but closed in r²SCAN+rVV10, and the methods can differ much over that. By a learned potential, the surface with 2 NMe₂ on its Cu atom and 2 Cl fewer is metastable by about 0.6 eV. HSE06-D3(BJ), RPBE and rev-vdW-DF2 are less sure here. Its own record lists a doubt.", "r²SCAN+rVV10": 2.77, "HSE06-D3(BJ)": 2.8, "rev-vdW-DF2": 2.31, "RPBE": -0.18}, {"member": "LaCl₃(10-10)", "note": "[La with 2 NMe₂] → [vacancy] + LaCl(NMe₂)₂.", "r²SCAN+rVV10": 4.68, "HSE06-D3(BJ)": 4.74, "rev-vdW-DF2": 4.22, "RPBE": 1.3, "ωB97M-V": 5.22}, {"member": "MgCl₂(10-14)", "note": "[Mg with 2 NMe₂] → [vacancy] + Mg(NMe₂)₂.", "r²SCAN+rVV10": 4.24, "HSE06-D3(BJ)": 4.33, "rev-vdW-DF2": 3.91, "RPBE": 2.25, "ωB97M-V": 4.34}, {"member": "MnCl₂(10-14)", "note": "[Mn with 2 NMe₂] → [vacancy] + Mn(NMe₂)₂.", "r²SCAN+rVV10": 3.35, "HSE06-D3(BJ)": 3.57, "rev-vdW-DF2": 2.74, "RPBE": 0.94, "ωB97M-V": 3.82}, {"member": "NiCl₂(10-14)", "note": "[Ni with 2 NMe₂] → [vacancy] + Ni(NMe₂)₂. The Ni ion's spin changes, on which methods differ much. HSE06-D3(BJ), RPBE and rev-vdW-DF2 are less sure here. Its own record lists a doubt.", "r²SCAN+rVV10": 3.6, "HSE06-D3(BJ)": 3.6, "rev-vdW-DF2": 2.62, "RPBE": 0.58}, {"member": "NiCl₂(10-14) with one added NiCl₂ unit", "note": "[Ni with 2 NMe₂] → [vacancy] + Ni(NMe₂)₂. It starts from a rebuilt surface, 0.07 eV below the prepared one in r²SCAN+rVV10, in which the Ni atom has moved 2.9 Å and has 4 Cl as neighbours. With 2 NMe₂, the Ni atom has moved 3.4 Å from its place in the rebuilt surface. The Ni ion's spin changes, on which methods differ much. RPBE and rev-vdW-DF2 are less sure here. Its own record lists a doubt.", "r²SCAN+rVV10": 2.39, "HSE06-D3(BJ)": 2.44, "rev-vdW-DF2": 1.62, "RPBE": 0.05}, {"member": "chlorinated monoclinic HfO₂(-111), with 9.2 Cl per nm²", "note": "[Hf with 2 NMe₂] → [vacancy] + HfCl₂(NMe₂)₂. It starts from a rebuilt surface, 0.76 eV below the prepared one in r²SCAN+rVV10, in which the Hf atom has already come out onto the surface, 3.2 Å from its site, and has 5 Cl and 1 O as neighbours. Some O and Cl have also changed sites. Around the vacancy, 1 of the surface's own O has changed site. That state's energy includes this, on which the methods can differ much. Its own record lists a doubt.", "r²SCAN+rVV10": 2.37, "HSE06-D3(BJ)": 2.59, "rev-vdW-DF2": 1.92, "ωB97M-V": 2.65}, {"member": "α-PdCl₂(110)", "note": "[Pd with 2 NMe₂] → [vacancy] + Pd(NMe₂)₂. In r²SCAN+rVV10 the vacancy can heal by 1.3 eV.", "r²SCAN+rVV10": 5.82, "HSE06-D3(BJ)": 6.25, "rev-vdW-DF2": 5.02, "RPBE": 2.93}, {"member": "δ-ZnCl₂(100)", "note": "[Zn with 2 NMe₂] → [vacancy] + Zn(NMe₂)₂. In r²SCAN+rVV10 the vacancy can heal by 0.8 eV.", "r²SCAN+rVV10": 3.64, "HSE06-D3(BJ)": 3.61, "rev-vdW-DF2": 3.21, "RPBE": 1.25, "ωB97M-V": 3.74}]}, {"quantity": "the energy of the whole removal from this site, in eV", "methods_and_checks": ["A model of a step in thermal atomic layer etching. Materials and reagents are varied systematically, so this pair needn't be a known or workable etch. Each value is the energy of its equation's right side less the left, so a large positive one is a very unfavourable step. What isn't in square brackets is a gas. Each gas is the one written molecule, though some would condense or form dimers, as those of Al and Ga do strongly. Plane-wave PAW DFT, with no zero-point terms. Learned potentials proposed the structures, r²SCAN+rVV10 converged them, and any other method is a single point on those. RPBE has no dispersion term, so can put a state that dispersion binds, as it does a large adsorbed molecule, far too high. This sort missed our check against the temperatures at which chlorosilanes and TiCl₄ begin to etch fluoride powders, which tests only an order. Over 17 cases, the energy of an atom's whole removal from one flat face in r²SCAN+rVV10 put 28 of 38 like pairs (74%) in the measured order, where the mark was 75% and chance gives 50%. Those cases rest on seven slabs, and no other ligand or sort of surface was tested. With two or more ligands on the atom, one search alone can miss a far lower form. "], "members": [{"member": "CoCl₂(10-14)", "note": "[surface] + 2 HNMe₂ → [vacancy] + Co(NMe₂)₂ + 2 HCl. HSE06-D3(BJ), RPBE and rev-vdW-DF2 are less sure here.", "r²SCAN+rVV10": 4.88, "HSE06-D3(BJ)": 5.39, "rev-vdW-DF2": 3.78, "RPBE": 2.8, "ωB97M-V": 5.53}, {"member": "CoCl₂(10-14) with one added CoCl₂ unit", "note": "[surface] + 2 HNMe₂ → [vacancy] + Co(NMe₂)₂ + 2 HCl. It starts from a rebuilt surface, 0.15 eV below the prepared one in r²SCAN+rVV10, in which the Co atom has moved 2.9 Å and has 4 Cl as neighbours. HSE06-D3(BJ) and rev-vdW-DF2 are less sure here.", "r²SCAN+rVV10": 3.59, "HSE06-D3(BJ)": 3.75, "rev-vdW-DF2": 3.1, "RPBE": 2.29, "ωB97M-V": 3.76}, {"member": "CuCl₂(001)", "note": "[surface] + 2 HNMe₂ → [vacancy] + Cu(NMe₂)₂ + 2 HCl. HSE06-D3(BJ), RPBE and rev-vdW-DF2 are less sure here. Its own record lists a doubt.", "r²SCAN+rVV10": 4.61, "HSE06-D3(BJ)": 4.98, "rev-vdW-DF2": 3.66, "RPBE": 2.36}, {"member": "LaCl₃(10-10)", "note": "[surface] + 2 HNMe₂ → [vacancy] + LaCl(NMe₂)₂ + 2 HCl.", "r²SCAN+rVV10": 7.68, "HSE06-D3(BJ)": 7.83, "rev-vdW-DF2": 7.07, "RPBE": 4.95, "ωB97M-V": 8.24}, {"member": "MgCl₂(10-14)", "note": "[surface] + 2 HNMe₂ → [vacancy] + Mg(NMe₂)₂ + 2 HCl.", "r²SCAN+rVV10": 6.72, "HSE06-D3(BJ)": 6.78, "rev-vdW-DF2": 6.15, "RPBE": 5.21, "ωB97M-V": 6.69}, {"member": "MnCl₂(10-14)", "note": "[surface] + 2 HNMe₂ → [vacancy] + Mn(NMe₂)₂ + 2 HCl.", "r²SCAN+rVV10": 5.54, "HSE06-D3(BJ)": 5.86, "rev-vdW-DF2": 4.69, "RPBE": 3.67, "ωB97M-V": 6.02}, {"member": "NiCl₂(10-14)", "note": "[surface] + 2 HNMe₂ → [vacancy] + Ni(NMe₂)₂ + 2 HCl. The Ni ion's spin changes, on which methods differ much. RPBE and rev-vdW-DF2 are less sure here. Its own record lists a doubt.", "r²SCAN+rVV10": 5.13, "HSE06-D3(BJ)": 5.33, "rev-vdW-DF2": 3.77, "RPBE": 2.78, "ωB97M-V": 5.61}, {"member": "NiCl₂(10-14) with one added NiCl₂ unit", "note": "[surface] + 2 HNMe₂ → [vacancy] + Ni(NMe₂)₂ + 2 HCl. It starts from a rebuilt surface, 0.07 eV below the prepared one in r²SCAN+rVV10, in which the Ni atom has moved 2.9 Å and has 4 Cl as neighbours. The Ni ion's spin changes, on which methods differ much. RPBE and rev-vdW-DF2 are less sure here. Its own record lists a doubt.", "r²SCAN+rVV10": 3.25, "HSE06-D3(BJ)": 3.47, "rev-vdW-DF2": 2.05, "RPBE": 1.52, "ωB97M-V": 3.63}, {"member": "chlorinated monoclinic HfO₂(-111), with 9.2 Cl per nm²", "note": "[surface] + 2 HNMe₂ → [vacancy] + HfCl₂(NMe₂)₂ + 2 HCl. It starts from a rebuilt surface, 0.76 eV below the prepared one in r²SCAN+rVV10, in which the Hf atom has already come out onto the surface, 3.2 Å from its site, and has 5 Cl and 1 O as neighbours. Some O and Cl have also changed sites. Around the vacancy, 1 of the surface's own O has changed site. That state's energy includes this, on which the methods can differ much. Its own record lists a doubt.", "r²SCAN+rVV10": 3.91, "HSE06-D3(BJ)": 4.17, "rev-vdW-DF2": 3.37, "RPBE": 1.84, "ωB97M-V": 4.13}, {"member": "α-PdCl₂(110)", "note": "[surface] + 2 HNMe₂ → [vacancy] + Pd(NMe₂)₂ + 2 HCl. In r²SCAN+rVV10 the vacancy can heal by 1.3 eV.", "r²SCAN+rVV10": 5.96, "HSE06-D3(BJ)": 6.57, "rev-vdW-DF2": 5.02, "RPBE": 3.08}, {"member": "δ-ZnCl₂(100)", "note": "[surface] + 2 HNMe₂ → [vacancy] + Zn(NMe₂)₂ + 2 HCl. In r²SCAN+rVV10 the vacancy can heal by 0.8 eV.", "r²SCAN+rVV10": 5.14, "HSE06-D3(BJ)": 5.26, "rev-vdW-DF2": 4.58, "RPBE": 3.75, "ωB97M-V": 5.14}], "agreement": {"margin": 0.03, "all methods but RPBE": {"on_each_member's_sign": {"agree": 11, "disagree": 0}, "on_each_pair's_order": {"agree": 52, "disagree": 3}}, "all methods": {"on_each_member's_sign": {"agree": 11, "disagree": 0}, "on_each_pair's_order": {"agree": 47, "disagree": 8}}, "HSE06-D3(BJ) against r²SCAN+rVV10": {"on_each_member's_sign": {"agree": 11, "disagree": 0}, "on_each_pair's_order": {"agree": 52, "disagree": 2, "too_close_to_tell": 1}, "mean_difference": 0.271, "mean_absolute_difference_as_percent_of_the_mean_size": 5.3, "mean_absolute_difference_in_changes_between_members_as_percent_of_their_mean_size": 12.5}, "rev-vdW-DF2 against r²SCAN+rVV10": {"on_each_member's_sign": {"agree": 11, "disagree": 0}, "on_each_pair's_order": {"agree": 53, "disagree": 0, "too_close_to_tell": 2}, "mean_difference": -0.834, "mean_absolute_difference_as_percent_of_the_mean_size": 16.3, "mean_absolute_difference_in_changes_between_members_as_percent_of_their_mean_size": 22.6}, "ωB97M-V against r²SCAN+rVV10": {"on_each_member's_sign": {"agree": 9, "disagree": 0}, "on_each_pair's_order": {"agree": 34, "disagree": 1, "too_close_to_tell": 1}, "mean_difference": 0.323, "mean_absolute_difference_as_percent_of_the_mean_size": 6.5, "mean_absolute_difference_in_changes_between_members_as_percent_of_their_mean_size": 17.2}, "RPBE against r²SCAN+rVV10": {"on_each_member's_sign": {"agree": 11, "disagree": 0}, "on_each_pair's_order": {"agree": 48, "disagree": 5, "too_close_to_tell": 2}, "mean_difference": -2.01, "mean_absolute_difference_as_percent_of_the_mean_size": 39.3, "mean_absolute_difference_in_changes_between_members_as_percent_of_their_mean_size": 39.7}}}, {"quantity": "the energy of the whole removal from the bulk crystal, in eV", "methods_and_checks": ["A model of a step in thermal atomic layer etching. Materials and reagents are varied systematically, so this pair needn't be a known or workable etch. Each value is the energy of its equation's right side less the left, so a large positive one is a very unfavourable step. What isn't in square brackets is a gas. Each gas is the one written molecule, though some would condense or form dimers, as those of Al and Ga do strongly. Plane-wave PAW DFT, with no zero-point terms. Learned potentials proposed the structures, r²SCAN+rVV10 converged them, and any other method is a single point on those. RPBE has no dispersion term, so can put a state that dispersion binds, as it does a large adsorbed molecule, far too high. This sort missed our check against the temperatures at which chlorosilanes and TiCl₄ begin to etch fluoride powders, which tests only an order. Over 17 cases, the energy of an atom's whole removal from one flat face in r²SCAN+rVV10 put 28 of 38 like pairs (74%) in the measured order, where the mark was 75% and chance gives 50%. Those cases rest on seven slabs, and no other ligand or sort of surface was tested. With two or more ligands on the atom, one search alone can miss a far lower form. "], "members": [{"member": "CoCl₂(10-14)", "note": "[Co's share of the crystal] + 2 HNMe₂ → Co(NMe₂)₂ + 2 HCl. It doesn't depend on the face.", "r²SCAN+rVV10": 4.33, "HSE06-D3(BJ)": 4.72, "rev-vdW-DF2": 3.54, "RPBE": 2.69, "ωB97M-V": 4.8}, {"member": "CoCl₂(10-14) with one added CoCl₂ unit", "note": "[Co's share of the crystal] + 2 HNMe₂ → Co(NMe₂)₂ + 2 HCl. It doesn't depend on the face.", "r²SCAN+rVV10": 4.33, "HSE06-D3(BJ)": 4.72, "rev-vdW-DF2": 3.54, "RPBE": 2.69, "ωB97M-V": 4.8}, {"member": "CuCl₂(001)", "note": "[Cu's share of the crystal] + 2 HNMe₂ → Cu(NMe₂)₂ + 2 HCl. It doesn't depend on the face. Its own record lists a doubt.", "r²SCAN+rVV10": 3.05, "HSE06-D3(BJ)": 3.39, "rev-vdW-DF2": 2.44, "RPBE": 1.63}, {"member": "LaCl₃(10-10)", "note": "[La's share of the crystal] + 2 HNMe₂ → LaCl(NMe₂)₂ + 2 HCl. It doesn't depend on the face.", "r²SCAN+rVV10": 6.25, "HSE06-D3(BJ)": 6.38, "rev-vdW-DF2": 5.74, "RPBE": 4.24, "ωB97M-V": 6.6}, {"member": "MgCl₂(10-14)", "note": "[Mg's share of the crystal] + 2 HNMe₂ → Mg(NMe₂)₂ + 2 HCl. It doesn't depend on the face.", "r²SCAN+rVV10": 6.04, "HSE06-D3(BJ)": 6.09, "rev-vdW-DF2": 5.5, "RPBE": 4.75, "ωB97M-V": 6.0}, {"member": "MnCl₂(10-14)", "note": "[Mn's share of the crystal] + 2 HNMe₂ → Mn(NMe₂)₂ + 2 HCl. It doesn't depend on the face.", "r²SCAN+rVV10": 5.02, "HSE06-D3(BJ)": 5.26, "rev-vdW-DF2": 4.28, "RPBE": 3.47, "ωB97M-V": 5.4}, {"member": "NiCl₂(10-14)", "note": "[Ni's share of the crystal] + 2 HNMe₂ → Ni(NMe₂)₂ + 2 HCl. The Ni ion's spin changes, on which methods differ much. It doesn't depend on the face. Its own record lists a doubt.", "r²SCAN+rVV10": 4.32, "HSE06-D3(BJ)": 4.59, "rev-vdW-DF2": 3.05, "RPBE": 2.28, "ωB97M-V": 4.76}, {"member": "NiCl₂(10-14) with one added NiCl₂ unit", "note": "[Ni's share of the crystal] + 2 HNMe₂ → Ni(NMe₂)₂ + 2 HCl. The Ni ion's spin changes, on which methods differ much. It doesn't depend on the face. Its own record lists a doubt.", "r²SCAN+rVV10": 4.32, "HSE06-D3(BJ)": 4.59, "rev-vdW-DF2": 3.05, "RPBE": 2.28, "ωB97M-V": 4.76}, {"member": "α-PdCl₂(110)", "note": "[Pd's share of the crystal] + 2 HNMe₂ → Pd(NMe₂)₂ + 2 HCl. It doesn't depend on the face.", "r²SCAN+rVV10": 3.67, "HSE06-D3(BJ)": 4.02, "rev-vdW-DF2": 3.09, "RPBE": 2.19}, {"member": "δ-ZnCl₂(100)", "note": "[Zn's share of the crystal] + 2 HNMe₂ → Zn(NMe₂)₂ + 2 HCl. It doesn't depend on the face.", "r²SCAN+rVV10": 4.17, "HSE06-D3(BJ)": 4.25, "rev-vdW-DF2": 3.66, "RPBE": 3.02, "ωB97M-V": 4.18}], "agreement": {"margin": 0.03, "all methods but RPBE": {"on_each_member's_sign": {"agree": 10, "disagree": 0}, "on_each_pair's_order": {"agree": 33, "disagree": 6, "too_close_to_tell": 6}}, "all methods": {"on_each_member's_sign": {"agree": 10, "disagree": 0}, "on_each_pair's_order": {"agree": 32, "disagree": 7, "too_close_to_tell": 6}}, "HSE06-D3(BJ) against r²SCAN+rVV10": {"on_each_member's_sign": {"agree": 10, "disagree": 0}, "on_each_pair's_order": {"agree": 39, "disagree": 0, "too_close_to_tell": 6}, "mean_difference": 0.251, "mean_absolute_difference_as_percent_of_the_mean_size": 5.5, "mean_absolute_difference_in_changes_between_members_as_percent_of_their_mean_size": 13.3}, "rev-vdW-DF2 against r²SCAN+rVV10": {"on_each_member's_sign": {"agree": 10, "disagree": 0}, "on_each_pair's_order": {"agree": 33, "disagree": 6, "too_close_to_tell": 6}, "mean_difference": -0.761, "mean_absolute_difference_as_percent_of_the_mean_size": 16.7, "mean_absolute_difference_in_changes_between_members_as_percent_of_their_mean_size": 28.5}, "ωB97M-V against r²SCAN+rVV10": {"on_each_member's_sign": {"agree": 8, "disagree": 0}, "on_each_pair's_order": {"agree": 22, "disagree": 0, "too_close_to_tell": 6}, "mean_difference": 0.315, "mean_absolute_difference_as_percent_of_the_mean_size": 6.7, "mean_absolute_difference_in_changes_between_members_as_percent_of_their_mean_size": 24.5}, "RPBE against r²SCAN+rVV10": {"on_each_member's_sign": {"agree": 10, "disagree": 0}, "on_each_pair's_order": {"agree": 34, "disagree": 5, "too_close_to_tell": 6}, "mean_difference": -1.63, "mean_absolute_difference_as_percent_of_the_mean_size": 35.7, "mean_absolute_difference_in_changes_between_members_as_percent_of_their_mean_size": 33.8}}}]}